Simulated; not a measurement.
{"formula": "SrPt2Si", "space_group": "P6_222", "property": "electric field gradients and quadrupole couplings", "method": {"name": "r²SCAN", "program": "dft", "known_error": "These runs use's own PAW data, which differ from the ground state's."}, "notes": ["The gradients are for atoms at rest. Vzz is the tensor's principal value of largest size. A coupling is the size of eQVzz/h, for the isotope's tabulated quadrupole moment Q (Stone, IAEA, INDC(NDS)-0833, 2021).", "Spin–orbit coupling is left out, which can move the gradients at and beside Pt. In our tests it moved some heavy elements' by next to nothing, and Bi's in Bi₂Se₃ by over half.", "We haven't compared a gradient at Pt with measurement, so the known error doesn't cover it."], "caution": "Some of these results are doubtful; see the notes after them.", "structure": {"cell": {"a": 6.158, "c": 7.405}, "sites": [["Sr", "3c", 0.5, 0, 0], ["Pt", "6i", 0.1308, 0.2616, 0], ["Si", "3d", 0.5, 0, 0.5]], "relaxed_in": "r²SCAN", "starting_structure": "a calculated one, made by putting other elements into a structure from the Materials Project or the Crystallography Open Database and relaxing it with the learned potential PET-OMat"}, "values": {"sites": {"Sr": {"Vzz_1e21_V_per_m2": 5.44, "asymmetry": 0.69, "isotope": "87Sr", "quadrupole_coupling_size_MHz": 40.1, "highest_NQR_line_MHz": 6.42}, "Pt": {"Vzz_1e21_V_per_m2": 29.8, "asymmetry": 0.31, "Vzz_axis": "at 71° to its shortest bond (to Si)"}, "Si": {"Vzz_1e21_V_per_m2": -4.32, "asymmetry": 0.56}}}, "ground_state": {"method": "r²SCAN", "program": "dft", "energy_above_hull_meV_per_atom": 0, "magnetic_order": "none"}, "notes_on_the_results": {"notes": ["By Löwdin's projections in the DFT code, Pt's d orbitals hold 9.03 electrons, and dxy + dx²−y² − (dxz + dyz)/2 − dz² is −0.20, with z along the axis of Vzz. These counts move charge from anions to cations, so they compare only between sites with like neighbours, and to about 0.03 electron. A positive imbalance makes Vzz more positive, but uneven p orbitals, which aren't counted, often outweigh it.", "The gradient at Pt is what is left of large parts that cancel.", "At Sr and Si, a coarser mesh of k-points may change the gradient by up to a quarter, or by 0.04 × 10²¹ V/m² where it is small."]}, "run_times": {"this_property": ["r²SCAN single point with electric field gradients (12 atoms, 1,089 k-points): 59 s on 4 vCPUs (Intel Xeon).", "r²SCAN single point with electric field gradients on a coarser k-mesh as a check (12 atoms, 448 k-points): 34 s on 4 vCPUs (Intel Xeon).", "r²SCAN single point (12 atoms, 448 k-points): 32 s on 4 vCPUs (AMD EPYC).", "Together these used 8.3 vCPU-minutes."]}}